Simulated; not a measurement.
{"formula": "Y2Si2O7", "space_group": "P2_1/m", "property": "point defect", "of": {"defect": "F on O's site", "site": ["O", "4f", 0.3305, 0.0805, 0.5934]}, "method": {"name": "HSE06 supercell at one k-point, with the atoms held where r²SCAN left them after a search in PBEsol, and corrected for its size", "program": "VASP 6.6.1, with our DFT code for the band gap and the permittivities, and pydefect 0.10.1 for the correction", "known_error": "Twenty donors' levels were 0.13 eV from measured ones on average, but the eight deeper than 0.1 eV were 0.3 off and the worst 1.2."}, "notes": ["A charge more negative than −1 would be unusual for this defect, and isn't counted. Its last electrons may be trapped on the host's atoms beside it.", "Only the nearest neighbours are listed, so longer bonds may be left out.", "The remaining notes are on the crystal's structure and ground state.", "A real form can lie above another if it is made at high pressure or temperature. DFT can also misrank two forms, as r²SCAN puts rutile above anatase, and hcp Co above bcc.", "The gap in r²SCAN is typically 20 to 30% too narrow, by our tests."], "caution": "Some of these results are doubtful; see the notes after them.", "values": {"host_band_gap_eV": 7.07, "stable_charges": [1, -1], "further_charges_may_be_stable": true, "transition_levels": [{"charges": "+1/-1", "above_valence_band_eV": 5.17, "below_conduction_band_eV": 1.9}]}, "structure": {"cell": {"a": 5.039, "b": 8.074, "c": 7.342, "beta": 108.82}, "sites": [["Y", "4f", 0.2296, 0.0079, 0.2521], ["Si", "2e", 0.1532, 0.25, 0.5732], ["Si", "2e", 0.7131, 0.25, 0.1326], ["O", "2e", 0.4279, 0.25, 0.1856], ["O", "2e", 0.9288, 0.25, 0.6872], ["O", "2e", 0.9897, 0.25, 0.3354], ["O", "4f", 0.2173, 0.5847, 0.9663], ["O", "4f", 0.3305, 0.0805, 0.5934]], "relaxed_in": "r²SCAN", "starting_structure": "a calculated one from the Materials Project"}, "ground_state": {"method": "r²SCAN", "program": "our DFT code", "energy_above_hull_meV_per_atom": 6, "magnetic_order": "none"}, "notes_on_the_results": {"notes": ["Charges from +1 to −3 were calculated, in a supercell of 66 atoms whose images lie 9.5 Å apart. There, at one mean-value k-point, away from Γ, VASP relaxed 20 defect structures with PBEsol, and then, with r²SCAN, the best at each charge that the defect held. A relaxation stops, often at its first step in the second functional, once it is predicted to gain under 4 meV more in the first or 8 meV in the second, and that gain is counted. One that runs out of steps may have up to 50 meV left. The size correction (after Kumagai and Oba) uses a static permittivity of 8.8 to 10.1 by axis. Of three sites it is on the one that is lowest at a charge of +1, by 0.19 and 1.09 eV in PBEsol. Its other charges were started only there, and on another site its levels may differ. Of the five sites that O has, only three were calculated.", "VASP then ran HSE06 on five of the defect's structures and on the perfect cell, with the atoms held. Those are the states that were stable in r²SCAN or might become so, and the hybrid hasn't tested any other charge. The valence-band top is the perfect cell's highest level, moved by r²SCAN's step from its k-point to the true top, and the gap of 7.1 eV is HSE06's by our DFT code.", "The study in r²SCAN has these doubts. At a charge of −3, but for the move of the conduction-band bottom to HSE06's, electrons are bound hardly more deeply than in the perfect crystal, if at all, and may lie on the host. So that charge isn't counted. Whether a charge more negative than −1 is stable isn't known, since that turns on an energy that this method can't give. The hybrid ran only on its structures, so a level beside a charge of −3 isn't settled here either.", "As the Fermi level rises through the gap, the defect's charge seems to go from +1 to −1, then −3. (+1/−1) lies 5.17 eV above the valence-band top and 1.90 eV below the conduction-band bottom. It takes more than one electron at once (negative U), and there the charge 0 lies 0.71 eV higher. (−1/−3) isn't settled, and came out 6.51 eV above the valence-band top and 0.56 eV below the conduction-band bottom. It takes more than one electron at once (negative U), and there the charge −2 lies 0.29 eV higher.", "Counting from the valence-band top, the study from r²SCAN's energies, in the same gap, has (+1/−1) at 5.10 eV; (−1/−3) at 6.47 eV. Not all of that study's levels are settled.", "At a charge of +1, it has 1 Si at 1.68 Å and 1 Y at 2.46 Å, where O had 1 Si at 1.61 Å and 2 Y at 2.26 to 2.46 Å (of which 1 Y is now 2.79 Å away). At a charge of −1, it has 2 Y at 2.24 to 2.27 Å, 4 O at 2.54 to 2.70 Å and 1 Si at 2.56 Å, where O had 1 Si at 1.61 Å, 2 Y at 2.26 to 2.46 Å and 1 O at 2.83 Å, and lies 1.0 Å off the site. At a charge of −3, it has 2 Y at 2.16 to 2.24 Å and 3 O at 2.43 to 2.57 Å, where O had 1 Si at 1.61 Å and 2 Y at 2.26 to 2.46 Å (of which 1 Si is now 2.68 Å away), and lies 1.7 Å off the site, and 2 Si atoms have moved 0.9 Å off their sites.", "HSE06 often makes so wide a gap too narrow, by a few tenths of an eV or, in the widest, by over 2 eV, so levels may lie further from one edge or both than is given, and one just inside the true gap may be missed.", "The remaining notes are on the crystal's structure and ground state.", "The crystal lies 6 meV per atom above another structure of this formula, a measured one (COD 2013549) in space group C2/m."]}, "run_times": {"this_property": ["Our DFT code, r²SCAN single point (22 atoms, 36 k-points): 6 s on 4 vCPUs (AMD EPYC 9R45).", "Our DFT code, HSE06 single point with band energies (22 atoms, 24 k-points, bands at 1 k-point): 43 s on 16 vCPUs (AMD EPYC).", "Our DFT code, r²SCAN single point with band energies (22 atoms, 72 k-points, bands at 4 k-points): 31 s on 4 vCPUs (Intel Xeon Platinum 8259CL).", "Our DFT code, r²SCAN DFPT Γ-point phonons, permittivity and Born charges with their ground state (22 atoms, 36 k-points, further k-points of its own for the field's response): 3.3 min on 4 vCPUs (Intel Xeon Platinum 8259CL).", "pydefect, finite-size charge corrections, 25 runs: 2 to 3 s each on 4 vCPUs, summing to 67 s.", "Its runs, timed or not, include those on the perfect crystal, and the semilocal search for the defect's structures."]}}